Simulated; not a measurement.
{"formula": "SbF4", "space_group": "P2_1/c", "property": "effective masses", "method": {"name": "r²SCAN+rVV10 without spin–orbit coupling or phonons, as the bare bands' conductivity masses, averaged over each edge's carriers at 300 K", "program": "The DFT code and BoltzTraP2 26.3.1", "known_error": "We have no test on bands as narrow as its holes', whose masses depend strongly on the functional, and whose real carriers often hop as small polarons, while in our tests the electrons' masses of 12 semiconductors were 8% off HSE06's."}, "notes": ["A carrier's mass is the harmonic mean over directions.", "The distance to the next band is the least at one k-point, among the states within 0.1 eV of the edge.", "Coordinates of k are in the reciprocal axes of the conventional cell.", "The remaining notes are on the crystal's structure and ground state.", "The gap of a halide in r²SCAN+rVV10 is typically 25 to 35% too narrow, by our tests."], "structure": {"cell": {"a": 9.214, "b": 11.864, "c": 11.575, "beta": 107.39}, "sites": [["Sb", "4e", 0.1013, 0.1522, 0.3493], ["Sb", "4e", 0.2558, 0.0737, 0.0575], ["Sb", "4e", 0.2773, 0.6628, 0.9589], ["Sb", "4e", 0.304, 0.0956, 0.7087], ["F", "4e", 0.1075, 0.1744, 0.9558], ["F", "4e", 0.1297, 0.6922, 0.0376], ["F", "4e", 0.142, 0.5515, 0.4878], ["F", "4e", 0.1437, 0.0789, 0.174], ["F", "4e", 0.1477, 0.2015, 0.742], ["F", "4e", 0.1469, 0.5391, 0.8735], ["F", "4e", 0.1526, 0.1101, 0.5417], ["F", "4e", 0.1748, 0.7546, 0.8272], ["F", "4e", 0.173, 0.5219, 0.2307], ["F", "4e", 0.3167, 0.158, 0.3991], ["F", "4e", 0.3585, 0.0757, 0.9376], ["F", "4e", 0.3654, 0.5564, 0.0863], ["F", "4e", 0.3599, 0.2058, 0.1292], ["F", "4e", 0.4006, 0.7208, 0.5431], ["F", "4e", 0.4095, 0.5108, 0.6644], ["F", "4e", 0.4192, 0.6188, 0.8807]], "relaxed_in": "r²SCAN+rVV10", "starting_structure": "a measured one from the Crystallography Open Database"}, "values": {"electron_mass_mₑ": 1.2, "electron_masses_by_direction_mₑ": {"at 8° from the normal to the ab plane": 0.61, "at 8° from a": 2.0, "along b": 2.4}, "electron_density_of_states_mass_mₑ": 1.4, "effective_density_of_conduction_states_at_300_K_per_cm3": 3.9e+19, "conduction_bottom_at": "Γ", "distance_to_the_next_conduction_band_eV": 0.12, "hole_mass_mₑ": 4.9, "hole_masses_by_direction_mₑ": {"along b": 3.3, "at 15° from the normal to the ab plane": 4.7, "at 15° from a": 11}, "hole_density_of_states_mass_mₑ": 4.6, "effective_density_of_valence_states_at_300_K_per_cm3": 2.5e+20, "valence_top_at": "zone-boundary point k = (0.5, 0, 0)", "distance_to_the_next_valence_band_eV": 0.0}, "ground_state": {"method": "r²SCAN+rVV10", "program": "dft", "energy_above_hull_meV_per_atom": 0, "magnetic_order": "none"}, "run_times": {"this_property": ["r²SCAN+rVV10 single point with band energies, 8 runs (80 atoms, 12 k-points): from 39 s (bands at 20 k-points) to 5.2 min (bands at 259 k-points) on 16 vCPUs (AMD EPYC), summing to 23 min.", "BoltzTraP2, band interpolation and Boltzmann transport (80 atoms, 7 bands, 473 irreducible k-points): 8 s on 4 vCPUs (AMD EPYC).", "Together these used 6.1 vCPU-hours."]}}